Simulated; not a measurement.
{"formula": "YAgSeS", "space_group": "R-3m", "property": "elastic stiffness", "method": {"name": "r²SCAN, from the stresses under strains of about 1% with the atoms relaxed, at 0 K", "program": "dft", "known_error": "In our tests of r²SCAN on semiconductors and insulators without moments, the bulk modulus was typically 6% from the measured one (167 crystals), and the shear modulus 4%, mostly too high (57)."}, "notes": ["The constants are the independent ones, in Voigt's notation, with x along a and y in the plane of a and b.", "The first three moduli are a polycrystal's, as Hill's means of Reuss's and Voigt's bounds, and they give the sound speeds and the Debye temperature. The hydrostatic bulk modulus is a single crystal's, in the limit of zero pressure. The minimum conductivity is Cahill's estimate of what vibrations alone would carry in the same solid fully disordered, at high temperature, and isn't the crystal's.", "An elastically stable crystal can still have unstable vibrations.", "The remaining notes are on the crystal's structure and ground state.", "r²SCAN puts Cu's and Ag's filled d levels too high, so such a compound's gap is typically 0.6 to 1.1 eV too narrow, and can close."], "values": {"bulk_modulus_GPa": 67.3, "shear_modulus_GPa": 18.4, "young_modulus_GPa": 50.7, "poisson_ratio": 0.37, "elastically_stable": true, "elastic_constants_GPa": {"C11": 89.4, "C12": 63.6, "C13": 51.5, "C33": 94.4, "C44": 26.2, "C14": -5.6}, "density_g_per_cm3": 5.47, "hydrostatic_bulk_modulus_GPa": 67.3, "bulk_modulus_bounds_GPa": [67.3, 67.3], "shear_modulus_bounds_GPa": [16.7, 20.2], "universal_anisotropy_index": 1.0, "bulk_over_shear_modulus": 3.65, "young_moduli_along_x_y_z_GPa": [37.7, 37.7, 59.7], "linear_compressibilities_along_x_y_z_per_TPa": [4.69, 4.69, 5.47], "longitudinal_sound_speed_km_per_s": 4.1, "transverse_sound_speed_km_per_s": 1.84, "mean_sound_speed_km_per_s": 2.07, "debye_temperature_K": 216, "minimum_lattice_thermal_conductivity_W_per_m_K": 0.53}, "structure": {"cell": {"a": 4.402, "c": 33.38}, "sites": [["Ag", "6c", 0, 0, 0.1903], ["Y", "6c", 0, 0, 0.3881], ["Se", "6c", 0, 0, 0.1086], ["S", "6c", 0, 0, 0.3029]], "relaxed_in": "r²SCAN", "starting_structure": "a calculated one from the Alexandria database"}, "ground_state": {"method": "r²SCAN", "program": "dft", "energy_above_hull_meV_per_atom": 58, "magnetic_order": "none"}, "run_times": {"this_property": ["r²SCAN relaxation in a fixed cell for the elastic constants, 4 runs (8 atoms, 98 k-points): from 10 s (4 steps) to 13 s (5 steps) on 16 vCPUs (Intel Xeon), summing to 47 s.", "r²SCAN relaxation in a fixed cell for the elastic constants (8 atoms, 98 k-points, 4 steps): 14 s on 4 vCPUs (Intel Xeon).", "Together these used 13 vCPU-minutes."]}}